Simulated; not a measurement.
{"formula": "Mg2Ge", "space_group": "Fm-3m", "property": "sound speeds, the Debye temperature, and rough estimates of the thermal conductivity", "method": {"name": "Christoffel's equation for sound, starting from the crystal as relaxed in PBE", "program": "dft", "run_in": "PBE", "by_quantity": ["Debye temperature, longitudinal speed of sound, transverse speed of sound: PBE, from the elastic constants"], "in_general": "The elastic constants, from strained cells in the ground state's own method, give the speeds and the Debye temperature. Cahill's model gives the conductivity of a glass, and Slack's formula a rough one for the crystal, with no scattering calculated and the anharmonicity guessed from Poisson's ratio. In our test on 51 measured crystals, with r²SCAN's elastic constants, Slack's was typically off by a factor of 2.6, either way. The ground state's own program gives the stresses. Our own scripts fit the elastic constants to them, and apply the published formulas."}, "values": {"longitudinal_sound_speed_of_a_polycrystal_in_km/s": 5.91, "shear_sound_speed_of_a_polycrystal_in_km/s": 3.74, "Debye_mean_of_the_sound_speeds_in_km/s": 4.11, "highest_sound_speed_in_any_direction_in_km/s": 5.95, "lowest_sound_speed_in_any_direction_in_km/s": 3.71, "acoustic_impedance_of_a_polycrystal_in_MRayl": 18.0, "Debye_temperature_from_the_elastic_constants_in_K": 436, "least_lattice_thermal_conductivity_at_300_K_by_Cahill's_model_in_W/(m_K)": 0.84, "lattice_thermal_conductivity_at_300_K_by_Slack's_formula_in_W/(m_K)": 36.9}, "structure": {"cell": {"a": 6.42}, "sites": [["Mg", "8c", 0.25, 0.25, 0.25], ["Ge", "4a", 0, 0, 0]], "relaxed_in": "PBE", "starting_structure": "a measured one from the Crystallography Open Database"}, "notes_on_the_results": {"notes": ["Sound, from the elastic constants by the DFT code's PBE: in a polycrystal 5.91 km/s lengthwise and 3.74 in shear, from a bulk modulus of 49.7 GPa, a shear modulus of 42.5 GPa and a density of 3.04 g/cm³. Its acoustic impedance is 18.0 MRayl.", "The three waves' speeds in km/s are 5.95, 3.71 and 3.71 along a. Over all directions they range from 3.71 to 5.95.", "Debye temperature: 436 K, from a mean speed of 4.11 km/s, which is over the single crystal's directions and weights the slowest waves most.", "Cahill's model gives 0.84 W/(m K) at 300 K for the conductivity that its lattice would have as a glass, which is roughly the least that it could have.", "Slack's formula gives 37 W/(m K) at 300 K, for 3 atoms in the primitive cell and a Grüneisen parameter of 1.17, which is only guessed from Poisson's ratio, 0.17. No scattering of phonons was calculated."]}, "run_times": {"this_calculation": ["PBE relaxation in a fixed cell for the elastic constants, 2 runs (3 atoms, 16×16×16 k-mesh, 3 steps): 9 to 10 s each on 16 vCPUs (Intel Xeon)."]}}